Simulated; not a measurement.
{"formula": "V2Mn4Zn3C3", "space_group": "C2/c", "property": "magnetic ground state among collinear orders", "method": {"name": "r²SCAN", "program": "dft", "known_error": "On metals of V to Ni other than oxides and halides in our tests, it told rightly whether a magnet has a net moment or is an antiferromagnet in 82 of 96, made strong magnets' net moments 14% too large on average, and gave moments to 13 of 22 that have no magnetic order. Its competing phases and elements may have used any of our builds. Put on one zero, their energies agreed within 0.13 meV per atom in nine of ten, but about one magnetic run in fifty ended in another state."}, "notes": ["The moments are spins alone, and a site's is that within a sphere whose radius is about 0.4 of its atom's shortest bond.", "A label such as Mn1 counts that element's sites, in the structure's order.", "Plain r²SCAN's moments in the antiferromagnetic metals that we tested were about right where the measured ones are large, but 1 to 2 μB too high where those are about 2 μB or less. Plain r²SCAN also gives moments, small or large, to many metals that have no magnetic order."], "caution": "Some of these results are doubtful; see the notes after them.", "values": {"magnetic_order": "antiferromagnetic", "kind_of_order_is_decided_in_this_method": true, "net_moment_μB_per_formula_unit": 0.0, "site_moments_μB": {"Mn1": [2.61, -2.61], "Mn2": [2.61, -2.61]}, "list_of_orders": [{"order": "the ground state's order (spins opposed in none of the Mn2–Mn2 pairs at 2.76 Å, all of the Mn1–Mn2 pairs at 2.77 Å and all of the Mn2–Mn2 pairs at 5.13 Å)", "energy_meV_per_magnetic_atom": -15.0}, {"order": "spins opposed in all of the Mn2–Mn2 pairs at 2.76 Å, none of the Mn1–Mn2 pairs at 2.77 Å and all of the Mn2–Mn2 pairs at 5.13 Å", "energy_meV_per_magnetic_atom": -1.2}, {"order": "parallel spins on Mn1 and Mn2 with V opposed", "energy_meV_per_magnetic_atom": 0}]}, "structure": {"cell": {"a": 8.635, "b": 5.004, "c": 13.216, "beta": 102.55}, "sites": [["V", "8f", 0.058, 0.0855, 0.9159], ["Mn", "8f", 0.1113, 0.4178, 0.0862], ["Mn", "8f", 0.2208, 0.4158, 0.4138], ["Zn", "4e", 0, 0.5674, 0.25], ["Zn", "8f", 0.1746, 0.0921, 0.2502], ["C", "4c", 0.25, 0.25, 0], ["C", "8f", 0.0815, 0.2437, 0.5002]], "relaxed_in": "r²SCAN", "starting_structure": "a calculated one from the Open Quantum Materials Database"}, "ground_state": {"method": "r²SCAN", "program": "dft", "energy_above_hull_meV_per_atom": 88}, "notes_on_the_results": {"notes": ["By their coarse meshes of k-points, the list's energies can be several meV off.", "Spins are opposed in all of the Mn1–Mn2 pairs at 2.78 Å and in all at 2.87 Å.", "This is the lowest state found from 61 collinear starts. The list's distances and energies, per Mn, are from rougher runs with fewer k-points, on the structure relaxed from parallel spins. With the two compared states relaxed and with the full k-points, this state lies 25 meV per Mn below the state whose large Mn spins are parallel. The list leaves out further states, from +27 up."]}}